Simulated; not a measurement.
{"formula": "Cr3Ir5", "space_group": "Amm2", "property": "relaxed structure and formation energy", "method": {"name": "r²SCAN", "program": "dft", "known_error": "On magnetic metals in our tests, it missed measured formation enthalpies by 0.08 eV per atom and volumes by 2% on average. Its competing phases and elements may have used one too. Put on one zero, their energies agreed within 0.13 meV per atom in nine of ten, but about one magnetic run in fifty ended in another state."}, "notes": ["A learned potential took the relaxation's first steps, and DFT finished it. No distortion of lower symmetry was looked for, except any that an order of spins or orbitals brings, so the crystal may be unstable against one.", "The values with spin–orbit coupling rest on a further run, with no atom moved and the spins started along c. All the others leave it out.", "The hull is built from a list of measured and predicted phases of these elements, in the same method. Most of those were relaxed by a learned potential and then loosely by DFT, which in a few left the potential's cell as it was.", "In our tests the cohesive energies of 22 transition metals missed by 0.4 eV per atom on average, and a compound carries its elements' errors in proportion.", "The states at the Fermi level are averaged over about 0.1 eV.", "A label such as Cr1 counts that element's sites, in the structure's order.", "The formation energy is relative to antiferromagnetic bcc Cr and fcc Ir.", "r²SCAN puts the magnetic metals Cr, Fe and Co too low in energy beside many of their compounds, so one that has been made can seem unstable, most of all where that element is among its competing phases. In our tests, the formation energies of CoSb, Co₂P, Zr₂Co, HfCo₂, FeGe, FeSi and Cr₃Si lay about 0.1 to 0.2 eV per atom above measured ones, but those of Pt's alloys with Cr or Fe (CrPt₃, FePt, FePt₃ and Fe₃Pt) lay about as far below.", "r²SCAN can give a metal moments that are too large, or that the real one lacks, and can choose the wrong order.", "r²SCAN's large moments on Cr made several metals' volumes over 5% too large in our tests."], "values": {"formation_energy_eV_per_atom": -0.242, "energy_above_hull_meV_per_atom": 7, "cohesive_energy_eV_per_atom": 6.0, "band_gap_eV": 0.0, "states_at_fermi_level_per_eV_per_atom": 0.61, "unenhanced_sommerfeld_coefficient_mJ_per_K2_per_mol_of_atoms": 1.44, "density_g_per_cm3": 16.96, "volume_Å3_per_atom": 13.67, "magnetic_order": "ferrimagnetic", "kind_of_order_is_decided_in_this_method": true, "net_moment_μB_per_formula_unit": 1.15, "formation_energy_with_spin_orbit_eV_per_atom": -0.243, "band_gap_with_spin_orbit_eV": 0.0, "states_at_fermi_level_with_spin_orbit_per_eV_per_atom": 0.65, "dimensions_of_bonding": 3, "is_polar": true, "nearest_neighbours_Å": {"Cr–Ir": 2.65}, "neighbours": {"Cr1": "8 Ir (4 at 2.66, 2 at 2.69 and 2 at 2.70 Å) and 4 Cr (2 at 2.70 and 2 at 2.71 Å) [anticuboctahedron]", "Cr2": "10 Ir (6 at 2.66, 2 at 2.67 and 2 at 2.73 Å) and 2 Cr at 2.71 Å [anticuboctahedron]", "Cr3": "10 Ir (4 at 2.65, 2 at 2.68 and 4 at 2.71 Å) and 2 Cr at 2.70 Å [anticuboctahedron]", "Ir1": "4 Cr (2 at 2.66 and 2 at 2.71 Å) and 8 Ir (4 at 2.66, 2 at 2.67 and 2 at 2.72 Å) [anticuboctahedron]", "Ir2": "6 Cr at 2.65 to 2.73 Å and 6 Ir (2 at 2.66, 2 at 2.69 and 2 at 2.71 Å) [anticuboctahedron]", "Ir3": "6 Cr (4 at 2.66, 1 at 2.68 and 1 at 2.71 Å) and 6 Ir at 2.67 to 2.73 Å [anticuboctahedron]"}, "lowest_mixture_of_other_formulas": [{"formula": "CrIr3", "space_group": "Pm-3m", "share_of_atoms": 0.5, "formation_energy_eV_per_atom": -0.249, "structure_is_from": "the Materials Project"}, {"formula": "CrIr", "space_group": "Pmma", "share_of_atoms": 0.5, "formation_energy_eV_per_atom": -0.249, "structure_is_by_analogy": true}], "energy_above_that_mixture_meV_per_atom": 7}, "structure": {"cell": {"a": 4.331, "b": 5.42, "c": 9.319}, "sites": [["Cr", "2a", 0, 0, -0.004], ["Cr", "2a", 0, 0, 0.5], ["Cr", "2b", 0.5, 0, 0.169], ["Ir", "2b", 0.5, 0, 0.6653], ["Ir", "4d", 0, 0.2498, 0.2462], ["Ir", "4e", 0.5, 0.2518, 0.9174]], "relaxed_in": "r²SCAN", "before_relaxation": {"source": "a calculated one, made by putting other elements into a structure from the Materials Project or the Crystallography Open Database and relaxing it with the learned potential PET-OMat", "space_group": "Amm2", "cell": {"a": 4.262, "b": 5.4, "c": 9.356}, "sites": [["Cr", "2a", 0, 0, 0], ["Cr", "2a", 0, 0, 0.4986], ["Cr", "2b", 0.5, 0, 0.1609], ["Ir", "2b", 0.5, 0, 0.6616], ["Ir", "4d", 0, 0.246, 0.2424], ["Ir", "4e", 0.5, 0.2499, 0.9181]]}}, "notes_on_the_results": {"notes": ["Another structure of this formula, one from Alexandria in space group Cmmm, lies 7 meV per atom below the crystal. That structure has a formation energy of −0.249 eV per atom and 13.7 Å³ per atom, and is listed with 8 atoms in its primitive cell. On its own mesh of k-points, that structure's gap is zero in r²SCAN."]}, "run_times": {"relaxation_and_ground_state": ["The learned potential PET-OMat, first guess at the structure, which DFT may not use (8 atoms): 8 s on 4 vCPUs (AMD EPYC).", "r²SCAN single point, 19 runs: from 12 s (8 atoms, 96 k-points, spin-polarised) to 2.0 min (16 atoms, 240 k-points, spin-polarised, light settings) on 4 vCPUs, summing to 18 min.", "r²SCAN single point, 5 runs (spin-polarised): from 17 s to 40 s (both of those: 16 atoms, 210 k-points, light settings) on 16 vCPUs (AMD EPYC), summing to 1.9 min.", "r²SCAN single point, 2 runs (16 atoms, spin-polarised): 4 s (210 k-points, light settings) and 4 s (432 k-points) on one H100 GPU.", "r²SCAN relaxation, with its SCF unconverged (8 atoms, 360 k-points, spin-polarised): 5.0 min on 4 vCPUs (AMD EPYC 9R45).", "r²SCAN relaxation (8 atoms, 360 k-points, spin-polarised, 9 steps): 2.0 min on one H100 GPU.", "r²SCAN single point (8 atoms, 420 k-points, spin-polarised, light settings): 80 s on 4 vCPUs (Intel Xeon 6975P-C).", "r²SCAN relaxation, 2 runs (16 atoms, 180 k-points, spin-polarised, 6 steps): 1.7 to 2.4 min each on 4 vCPUs.", "r²SCAN single point with band energies (8 atoms, 864 k-points, bands at 317 k-points, spin-polarised): 1.8 min on 4 vCPUs (AMD EPYC 9R14).", "r²SCAN single point with density of states (8 atoms, 216 k-points, 1,728-point k-mesh for the density of states, spin-polarised): 55 s on 4 vCPUs (Intel Xeon Platinum 8488C).", "r²SCAN+SOC single point with density of states (8 atoms, 216 k-points, 1,728-point k-mesh for the density of states): 19 s on one H100 GPU.", "Together these used 2.6 vCPU-hours and 2.5 min of an H100."]}}